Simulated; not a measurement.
{"material": "amorphous Ga₂Hf₂O₇ on GaN", "family": "amorphous insulators on GaN and silicon carbide", "design": {"channel": "GaN", "host": "Hf", "guest": "Ga", "share": 0.5, "nitrogen": 0}, "what": "one cell of amorphous Ga₂Hf₂O₇", "formula": "Ga20Hf20O70", "method": "Quenched from the melt with the learned potential PET-MAD, which also gave the vibrations, and relaxed with its cell in r²SCAN (our DFT code). The gap with vibrations is from one snapshot, so its difference from the gap at rest is noisy. A gap is at Γ. It passes over one filled level for every 20 anions, and up to as many empty ones that are spread over fewer than ten atoms. The optical permittivity is from r²SCAN in VASP.", "check_against_measurements": {"summary": "Barriers for holes were compared with 18 photoemission values from three groups, mostly of simple oxides on GaN. A change of insulator within one group's values was 0.63 eV off, against 1.03 eV for predicting no change, but among the metal oxides alone it was hardly better than predicting no change. Barriers for electrons failed the same check (1.6 eV off, no better than no change), and oxynitrides, the interface's own dipole and the other properties are unchecked.", "properties": {"barrier for holes": {"bar": "missed, with an error in a change of 0.63 eV, where 0.5 was allowed and predicting no change gives 1.03", "least_change_taken_as_resolved": "0.65 eV"}}, "failed": {"barrier for electrons": "an error in a change of 1.63 eV, against a bar of 0.50 and 1.60 for predicting no change"}}, "known_limit": "Against 12 measured cases on GaN and SiC, ten of this method's conduction edges were within about 0.8 eV, as often high as low. MgO's was about 3 eV too low, and that of an oxide of Al and Ti 1.5 eV too high. So a change in the barrier for electrons between insulators was no better than predicting none.", "caveats": ["By our own rule, a cell is partly crystallised if its cations' strongest Bragg peak is over half a perfect crystal's. Glassy ones have 0.15 to 0.4 of it, and some lie between.", "The hybrid's gaps of these glasses can miss those of real films by about 2 eV either way. Silica's is 9.9 eV against a measured 8.9 (Afanas'ev and Stesmans, 2000), and MgO's barriers on GaN are 2.3 eV for holes and 0.1 for electrons, against a measured 1.2 and 2.8 (Supardan and colleagues, 2019)."], "quench_ps": 14.4, "partly_crystallised": false, "density_g_cm3": 6.881, "optical_permittivity_zz": 3.653, "gap_ev": {"r2scan": 3.673, "hse06": 4.74, "dielectric_dependent_pbe0": 5.704, "dielectric_dependent_pbe0_with_vibrations": 5.408}, "cations": {"Ga": {"anions_around": 4.4, "median_bond_angstrom": 1.878}, "Hf": {"anions_around": 6.3, "median_bond_angstrom": 2.111}}, "largest_force_left_ev_angstrom": 0.021, "structure_from_learned_potential": {"lattice_angstrom": [[11.433, 0.0, 0.0], [0.0, 11.433, 0.0], [0.0, 0.0, 11.433]], "sites_fractional": [["Hf", 0.5209, 0.291, 0.656], ["O", 0.8275, 0.6867, 0.0924], ["O", 0.7301, 0.756, 0.313], ["Hf", 0.806, 0.6458, 0.4373], ["Ga", 0.4653, 0.5899, 0.2859], ["Hf", 0.0341, 0.0074, 0.1509], ["O", 0.7809, 0.2566, 0.4705], ["Ga", 0.8052, 0.8217, 0.1869], ["Ga", 0.0638, 0.749, 0.2901], ["O", 0.7602, 0.4858, 0.5034], ["Ga", 0.8973, 0.4158, 0.8815], ["O", 0.8795, 0.0987, 0.1596], ["O", 0.2388, 0.5319, 0.0331], ["Ga", 0.1238, 0.509, 0.9088], ["Ga", 0.2339, 0.6021, 0.191], ["Ga", 0.2949, 0.0215, 0.0946], ["O", 0.6748, 0.8798, 0.1114], ["O", 0.9748, 0.6544, 0.3984], ["Ga", 0.1099, 0.594, 0.4861], ["O", 0.0473, 0.3727, 0.8191], ["O", 0.3217, 0.8231, 0.5059], ["O", 0.1862, 0.2126, 0.5229], ["O", 0.6046, 0.4779, 0.6787], ["Hf", 0.2692, 0.0494, 0.8321], ["O", 0.1141, 0.707, 0.5973], ["O", 0.5901, 0.831, 0.767], ["Ga", 0.1332, 0.0811, 0.4383], ["O", 0.3507, 0.1216, 0.9798], ["O", 0.1053, 0.9489, 0.5325], ["O", 0.5025, 0.808, 0.9784], ["O", 0.5702, 0.6407, 0.169], ["O", 0.895, 0.0819, 0.5151], ["O", 0.834, 0.8297, 0.4947], ["O", 0.8458, 0.3499, 0.7013], ["Hf", 0.676, 0.3815, 0.3891], ["Hf", 0.818, 0.191, 0.6368], ["O", 0.5724, 0.0349, 0.8766], ["O", 0.1712, 0.1867, 0.7816], ["O", 0.3474, 0.4913, 0.2359], ["O", 0.4304, 0.346, 0.0296], ["Ga", 0.6734, 0.3279, 0.1356], ["O", 0.531, 0.5394, 0.42], ["O", 0.6589, 0.945, 0.5928], ["O", 0.0194, 0.0902, 0.326], ["Hf", 0.5105, 0.8132, 0.156], ["Hf", 0.662, 0.8922, 0.9305], ["O", 0.1769, 0.096, 0.159], ["O", 0.3545, 0.3321, 0.6118], ["Hf", 0.3237, 0.8812, 0.3463], ["O", 0.2906, 0.0471, 0.4018], ["Ga", 0.4097, 0.3505, 0.194], ["O", 0.6506, 0.7173, 0.5344], ["O", 0.3708, 0.9396, 0.7326], ["Ga", 0.5437, 0.5979, 0.5678], ["O", 0.7953, 0.0146, 0.9404], ["O", 0.1892, 0.639, 0.3516], ["Hf", 0.5318, 0.0176, 0.6942], ["O", 0.4658, 0.1132, 0.5618], ["O", 0.9036, 0.897, 0.6924], ["O", 0.7281, 0.0155, 0.34], ["O", 0.6529, 0.2006, 0.0414], ["O", 0.1225, 0.4576, 0.5671], ["O", 0.126, 0.9326, 0.7837], ["Ga", 0.9787, 0.6675, 0.0279], ["O", 0.5117, 0.853, 0.3418], ["O", 0.7611, 0.5252, 0.297], ["O", 0.9275, 0.1188, 0.7592], ["O", 0.8829, 0.2697, 0.9491], ["O", 0.5634, 0.3843, 0.237], ["Ga", 0.1534, 0.8114, 0.9056], ["Hf", 0.6616, 0.8832, 0.4256], ["Hf", 0.6192, 0.4845, 0.8774], ["Hf", 0.1891, 0.3422, 0.6714], ["O", 0.7963, 0.8109, 0.8541], ["O", 0.1641, 0.8782, 0.2706], ["Ga", 0.3554, 0.4661, 0.9458], ["Hf", 0.8446, 0.1392, 0.3427], ["O", 0.2563, 0.4433, 0.8199], ["Ga", 0.8113, 0.1484, 0.0243], ["O", 0.441, 0.6599, 0.6664], ["Ga", 0.0223, 0.2061, 0.8625], ["O", 0.2661, 0.7485, 0.7995], ["O", 0.9778, 0.5016, 0.9948], ["O", 0.5434, 0.3102, 0.4843], ["Ga", 0.9471, 0.934, 0.5441], ["Hf", 0.3582, 0.2068, 0.4596], ["O", 0.6931, 0.4607, 0.042], ["Ga", 0.7207, 0.5809, 0.1555], ["O", 0.653, 0.1676, 0.6874], ["O", 0.8373, 0.6434, 0.6343], ["O", 0.4031, 0.9513, 0.1816], ["O", 0.0759, 0.6682, 0.8939], ["O", 0.7821, 0.5218, 0.8326], ["O", 0.563, 0.3303, 0.8392], ["O", 0.4257, 0.1662, 0.7735], ["Hf", 0.2121, 0.8324, 0.6364], ["O", 0.3653, 0.2422, 0.2937], ["O", 0.472, 0.5773, 0.8995], ["O", 0.2544, 0.9237, 0.9695], ["Hf", 0.7576, 0.796, 0.6735], ["Hf", 0.4357, 0.7411, 0.8135], ["Ga", 0.7826, 0.4926, 0.6628], ["O", 0.767, 0.2834, 0.2566], ["O", 0.9475, 0.8642, 0.2353], ["O", 0.0877, 0.6679, 0.1504], ["Hf", 0.5032, 0.1903, 0.9337], ["O", 0.0286, 0.0775, 0.9667], ["O", 0.3651, 0.7172, 0.2263], ["O", 0.0107, 0.8556, 0.9978], ["Hf", 0.9407, 0.9533, 0.8566]]}, "structure_after_r2scan": {"lattice_angstrom": [[11.527, 0.168, -0.083], [0.168, 11.27, -0.01], [-0.083, -0.01, 11.305]], "sites_fractional": [["Hf", 0.5176, 0.2944, 0.653], ["O", 0.825, 0.7112, 0.0988], ["O", 0.7261, 0.7518, 0.3142], ["Hf", 0.8101, 0.6383, 0.4348], ["Ga", 0.4744, 0.5732, 0.272], ["Hf", 0.0382, 0.0108, 0.1507], ["O", 0.7644, 0.2439, 0.4656], ["Ga", 0.7961, 0.8523, 0.2081], ["Ga", 0.0617, 0.7577, 0.2911], ["O", 0.7557, 0.4816, 0.5109], ["Ga", 0.8847, 0.4274, 0.9281], ["O", 0.873, 0.0911, 0.1576], ["O", 0.2381, 0.5366, 0.0313], ["Ga", 0.115, 0.5107, 0.9167], ["Ga", 0.2362, 0.6078, 0.1914], ["Ga", 0.2911, 0.029, 0.1029], ["O", 0.666, 0.8932, 0.1169], ["O", 0.9773, 0.6482, 0.3921], ["Ga", 0.112, 0.5984, 0.4834], ["O", 0.0301, 0.3833, 0.8456], ["O", 0.3223, 0.824, 0.5129], ["O", 0.1883, 0.2091, 0.519], ["O", 0.5828, 0.47, 0.6744], ["Hf", 0.2662, 0.0504, 0.8357], ["O", 0.1108, 0.708, 0.6004], ["O", 0.6001, 0.8282, 0.769], ["Ga", 0.1332, 0.0794, 0.4334], ["O", 0.3495, 0.1201, 0.982], ["O", 0.1051, 0.9453, 0.5275], ["O", 0.5077, 0.8081, 0.978], ["O", 0.5746, 0.6403, 0.1634], ["O", 0.8919, 0.0718, 0.5097], ["O", 0.8351, 0.8222, 0.4948], ["O", 0.8901, 0.3299, 0.6607], ["Hf", 0.6694, 0.3811, 0.3903], ["Hf", 0.8167, 0.1803, 0.6305], ["O", 0.576, 0.0343, 0.8811], ["O", 0.1639, 0.1908, 0.7805], ["O", 0.3396, 0.4865, 0.2451], ["O", 0.4216, 0.3463, 0.0264], ["Ga", 0.6704, 0.3425, 0.1297], ["O", 0.5379, 0.5401, 0.4166], ["O", 0.6684, 0.9464, 0.5979], ["O", 0.0162, 0.1013, 0.3242], ["Hf", 0.511, 0.8147, 0.1564], ["Hf", 0.6689, 0.8875, 0.934], ["O", 0.1715, 0.1109, 0.1579], ["O", 0.3504, 0.3286, 0.6037], ["Hf", 0.3188, 0.8652, 0.3461], ["O", 0.288, 0.0397, 0.3971], ["Ga", 0.4034, 0.3463, 0.1903], ["O", 0.6586, 0.7134, 0.539], ["O", 0.3771, 0.9349, 0.745], ["Ga", 0.5461, 0.5995, 0.5655], ["O", 0.7957, 0.0123, 0.9396], ["O", 0.1962, 0.6634, 0.3577], ["Hf", 0.5357, 0.0163, 0.6984], ["O", 0.4649, 0.1, 0.5582], ["O", 0.91, 0.8931, 0.692], ["O", 0.7359, 0.9943, 0.3292], ["O", 0.6452, 0.2055, 0.0452], ["O", 0.1183, 0.4584, 0.5614], ["O", 0.1287, 0.9327, 0.7854], ["Ga", 0.9752, 0.6883, 0.0346], ["O", 0.5077, 0.8498, 0.3493], ["O", 0.7639, 0.521, 0.2942], ["O", 0.9252, 0.1154, 0.7627], ["O", 0.8694, 0.2693, 0.9525], ["O", 0.5555, 0.3996, 0.2294], ["Ga", 0.1577, 0.8086, 0.9109], ["Hf", 0.6568, 0.8779, 0.4323], ["Hf", 0.6163, 0.4849, 0.8548], ["Hf", 0.1902, 0.3389, 0.6642], ["O", 0.8065, 0.8042, 0.8569], ["O", 0.1608, 0.8882, 0.2594], ["Ga", 0.3518, 0.4716, 0.9372], ["Hf", 0.8395, 0.1331, 0.3377], ["O", 0.2473, 0.4411, 0.816], ["Ga", 0.7992, 0.1478, 0.0259], ["O", 0.4474, 0.6714, 0.6638], ["Ga", 0.0142, 0.214, 0.8629], ["O", 0.2673, 0.7424, 0.8044], ["O", 0.9717, 0.5189, 0.0218], ["O", 0.536, 0.3048, 0.4778], ["Ga", 0.9504, 0.9228, 0.5397], ["Hf", 0.3602, 0.1973, 0.4534], ["O", 0.7078, 0.4691, 0.0315], ["Ga", 0.7307, 0.5944, 0.1543], ["O", 0.6509, 0.1715, 0.6864], ["O", 0.8591, 0.6373, 0.6301], ["O", 0.3967, 0.9474, 0.1867], ["O", 0.0696, 0.6721, 0.8957], ["O", 0.7856, 0.498, 0.8138], ["O", 0.5613, 0.329, 0.8432], ["O", 0.4243, 0.167, 0.7725], ["Hf", 0.2113, 0.8294, 0.6397], ["O", 0.3779, 0.2262, 0.2837], ["O", 0.4705, 0.5768, 0.8957], ["O", 0.2521, 0.9253, 0.9754], ["Hf", 0.7691, 0.7896, 0.6768], ["Hf", 0.4371, 0.7511, 0.8133], ["Ga", 0.8369, 0.4798, 0.6556], ["O", 0.7565, 0.2817, 0.2534], ["O", 0.9455, 0.8736, 0.2472], ["O", 0.0905, 0.674, 0.1536], ["Hf", 0.4985, 0.1905, 0.936], ["O", 0.0293, 0.0818, 0.9662], ["O", 0.3689, 0.7121, 0.22], ["O", 0.015, 0.8613, 0.0065], ["Hf", 0.944, 0.9553, 0.8569]]}, "run_times": ["r²SCAN and HSE06 on the channel's crystal in our DFT code (4 atoms): 11 s on 16 vCPUs (Intel Xeon).", "melt, quench and vibrations of the glass with PET-MAD, 6 runs (110 atoms): 1,076 to 1,685 s each on 4 vCPUs (Intel Xeon).", "r²SCAN relaxation of the glass in our DFT code, 6 runs (110 atoms): 216 to 539 s each on 16 vCPUs (AMD EPYC).", "levels of the glass in our DFT code, once with HSE06 and twice with dielectric-dependent PBE0, 6 runs (110 atoms): 463 to 854 s each on 16 vCPUs (AMD EPYC, Intel Xeon).", "melt and quench of the insulator on the channel with PET-MAD, 10 runs (287 atoms): 1,019 to 2,301 s each on 16 vCPUs (AMD EPYC).", "r²SCAN relaxation of the stack in our DFT code, 10 runs (377 atoms): 368 to 725 s each on 16 vCPUs (AMD EPYC, Intel Xeon)."]}